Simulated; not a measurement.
{"material": "amorphous SiO₂/largely crystalline HfO₂ with an oxide layer of 75% Sn and 25% Na", "family": "dipole layers between amorphous silica and largely crystalline hafnia", "design": {"dopant": "Na", "codopant": "Sn", "share": 75}, "added_cations_1e14_per_cm2": {"Na": 1.81, "Sn": 5.44}, "method": "Learned potentials made this structure. NEP89 quenched the two films, and PET-MAD relaxed them, and then, with every mass set to 25 u, melted the middle of the stack at 5000 K, held it at 3200 K for 4.5 ps, cooled it to 1400 K in 9 ps and then to 100 K, and relaxed it. r²SCAN at 500 eV (PAW, Γ point, dipole correction) then relaxed it for up to 12 steps, towards 0.12 eV/Å. Atoms tagged 0 stayed where the potentials put them, and those tagged 2 moved as one body. The undoped stacks' and crystalline oxides' values were calculated beforehand in the DFT code, with the same PAW files. A threshold shift is the vacuum step of a blank, which is the same stack with a layer of HfO₂, less this stack's.", "check_against_measurements": "This method missed its check: for six elements, differences between mean shifts were 0.32 V off, where 0.25 was allowed and predicting no change gives 0.44. That supports a large change's direction, and not its size. The other quantities are unchecked. No measured shift was compared for Na. No measured shift was compared for Sn.", "limits": "There is no silicon channel, gate metal or fixed charge, and the layer was put at the interface by hand. The potentials have no explicit long-range electrostatics. PET-MAD's energies favour large dipoles more than r²SCAN's do, so it probably exaggerates differences between layers. The slab's free faces can set its gap. The melt's height is fixed by an assumed volume for each oxide, which the added thickness mostly repeats.", "note": "This is one small glass. Its step scatters from glass to glass by 0.6 to 1.2 V, depending on the layer, so only the mean of many is a prediction. A state's shares are as the DFT code divides it among the atoms, and another division would give other shares.", "zero_of_the_shifts": "The blank only adds HfO₂ to HfO₂, which should shift nothing, yet its vacuum step lies 0.26 ± 0.05 V from that of the stack with no layer, for an unknown cause. So the zero of these shifts is unsure by about that much, and those from the blank were mostly more negative than the measured ones.", "threshold_shift_of_all_cells_V": {"mean": -0.454, "standard_error": 0.077, "cells": 123, "mean_from_the_stack_with_no_layer": -0.196}, "r2SCAN": {"vacuum_step_hafnia_less_silica_eV": -1.329, "slab_gap_eV": 2.985, "highest_filled_state_shares": {"O": 0.96, "Si": 0.01, "Hf": 0.03, "Sn": 0.01, "Na": 0.0}, "lowest_empty_state_shares": {"O": 0.58, "Si": 0.04, "Hf": 0.04, "Sn": 0.33, "Na": 0.01}, "threshold_shift_V": -0.366, "largest_force_left_eV_per_angstrom": 0.229, "dopants": {"Na": {"effective_coordination_number": 4.32, "oxygen_bond_angstrom": 2.434, "share_of_its_oxygens_on_Si": 0.56, "share_of_its_oxygens_on_Hf": 0.44}, "Sn": {"effective_coordination_number": 5.35, "oxygen_bond_angstrom": 2.043, "share_of_its_oxygens_on_Si": 0.46, "share_of_its_oxygens_on_Hf": 0.54}}, "Si_O_Si_bridges": 40, "oxygens_on_one_Si": 16, "O_O_bonds": 0}, "structure_from_the_learned_potentials": {"cell_angstrom": [10.5, 10.5, 29.0], "elements": "O O O O O Si Si O O O O O O O Si O O Si O O O Si Si Si Si O O Si O O O Si O Si O O O O O O O Si O O O Si O Si O O Si Si O O Si O Si O O Si Si O O O Si O Si O O Si O Si O O O O Hf Hf O Hf Hf O O O O O O O O Hf O O Hf Hf O Hf O Hf Hf O O O Hf O Hf Hf O Hf O Hf O O O O Hf O Hf Hf O Hf O Hf O Hf O O O O O O O O O O O O O O O Hf Hf Hf O O O Sn O O Sn O O O Sn O O O Sn Sn O Na O Sn Na O O", "tags": "000100001100000111100001011101001111100100100110101111101101001110011110211212212211111222212122211111211222112122121222111211122212112221212112111111111111111111111", "positions_angstrom": [[8.595, 2.858, 5.295], [7.49, 2.323, 7.606], [4.572, 2.184, 7.89], [7.401, 7.127, 13.827], [8.938, 7.068, 8.547], [7.246, 3.088, 6.196], [4.482, 1.883, 6.301], [7.182, 4.684, 6.479], [6.782, 4.152, 12.374], [4.475, 0.349, 9.775], [0.291, 10.341, 7.96], [3.583, 8.041, 5.844], [9.866, 8.601, 6.254], [5.073, 6.066, 6.408], [10.054, 2.414, 5.898], [8.863, 5.803, 10.617], [0.315, 3.621, 10.569], [4.274, 1.946, 9.489], [2.693, 2.205, 9.902], [5.875, 2.416, 5.617], [7.478, 7.368, 6.445], [3.532, 6.531, 6.448], [8.811, 2.454, 8.528], [5.352, 7.278, 11.09], [6.568, 6.095, 6.982], [8.804, 3.933, 9.163], [0.679, 7.929, 11.899], [2.984, 2.977, 13.47], [2.935, 6.519, 7.968], [2.772, 4.702, 10.306], [10.207, 0.818, 5.56], [3.209, 9.513, 6.431], [1.835, 2.978, 12.31], [0.865, 9.413, 11.337], [2.746, 8.339, 13.581], [2.219, 9.611, 10.454], [8.956, 1.166, 9.466], [2.65, 5.409, 5.634], [6.499, 6.269, 8.603], [5.199, 2.982, 10.404], [4.184, 0.282, 6.056], [2.167, 3.931, 6.175], [0.712, 5.698, 9.183], [8.343, 9.506, 8.072], [10.048, 2.59, 7.508], [7.788, 6.634, 9.649], [3.158, 1.411, 13.882], [9.527, 10.202, 8.97], [5.115, 5.648, 11.033], [0.786, 3.398, 5.471], [1.92, 3.347, 10.752], [4.161, 7.74, 13.948], [10.064, 9.584, 10.339], [4.431, 8.167, 10.077], [9.982, 4.855, 9.843], [2.064, 4.099, 7.809], [3.572, 9.477, 9.603], [5.054, 7.754, 12.589], [1.741, 9.798, 5.836], [5.326, 4.129, 11.61], [8.673, 8.107, 7.278], [3.147, 9.31, 8.033], [0.864, 10.483, 12.586], [7.437, 8.601, 16.07], [8.401, 7.868, 14.937], [3.262, 2.797, 5.77], [2.335, 5.307, 8.88], [6.938, 7.523, 10.708], [7.492, 2.748, 15.866], [6.334, 3.78, 16.258], [10.135, 1.282, 14.715], [0.245, 10.005, 6.37], [4.108, 2.601, 23.638], [2.856, 6.228, 19.732], [3.279, 3.383, 17.602], [1.667, 2.6, 23.698], [9.264, 0.771, 19.494], [2.816, 4.35, 23.273], [9.316, 7.85, 21.684], [1.453, 9.683, 17.503], [0.228, 6.099, 22.174], [9.357, 9.605, 23.634], [8.151, 5.908, 19.601], [8.315, 3.053, 19.351], [0.088, 8.126, 18.058], [1.456, 4.34, 18.983], [2.862, 2.492, 19.926], [9.356, 2.604, 23.637], [6.915, 2.602, 23.691], [2.815, 0.85, 23.272], [6.596, 0.852, 21.873], [1.773, 5.819, 16.526], [8.062, 4.352, 23.265], [3.563, 4.306, 19.507], [1.666, 9.598, 23.697], [0.229, 2.602, 22.168], [9.319, 0.858, 21.68], [9.232, 1.869, 16.328], [4.264, 0.958, 19.544], [4.361, 5.95, 17.373], [8.123, 0.786, 17.679], [2.731, 8.228, 18.204], [2.815, 7.849, 23.274], [5.789, 7.981, 17.996], [10.42, 5.147, 15.716], [5.478, 6.102, 22.164], [6.592, 4.352, 21.874], [8.063, 7.851, 23.266], [6.191, 4.073, 17.816], [1.601, 2.273, 18.236], [4.068, 0.852, 21.686], [9.484, 8.773, 14.201], [6.916, 6.102, 23.69], [4.109, 9.604, 23.644], [9.224, 7.795, 19.57], [4.067, 7.856, 21.687], [4.316, 7.66, 19.402], [8.065, 0.852, 23.264], [1.344, 0.851, 21.882], [0.231, 9.6, 22.167], [5.328, 5.862, 20.029], [9.901, 4.398, 19.385], [4.983, 9.559, 20.044], [5.478, 2.602, 22.165], [0.027, 0.726, 17.882], [10.011, 5.564, 17.767], [2.516, 0.378, 18.784], [1.342, 4.352, 21.887], [1.668, 6.099, 23.705], [4.111, 6.102, 23.641], [0.146, 6.295, 20.11], [6.916, 9.603, 23.692], [5.304, 0.576, 17.839], [10.339, 9.638, 20.102], [9.313, 4.358, 21.682], [4.064, 4.356, 21.684], [9.357, 6.101, 23.646], [6.731, 5.295, 15.638], [1.344, 7.846, 21.885], [6.774, 9.776, 17.723], [5.477, 9.603, 22.168], [6.836, 4.368, 19.603], [4.947, 3.441, 15.533], [6.594, 7.853, 21.875], [4.245, 3.686, 12.74], [5.615, 7.031, 16.212], [2.045, 0.966, 16.418], [0.733, 6.025, 14.152], [0.807, 7.911, 13.866], [9.24, 4.116, 14.279], [4.251, 6.222, 14.659], [9.092, 6.61, 15.666], [1.374, 6.491, 18.366], [0.009, 3.223, 16.97], [1.252, 9.222, 15.493], [2.313, 3.774, 14.704], [1.456, 0.488, 14.493], [3.427, 4.752, 16.022], [4.894, 8.576, 15.162], [4.272, 1.303, 15.951], [7.914, 9.36, 19.327], [7.688, 5.183, 13.799], [9.954, 2.349, 12.637], [5.384, 2.8, 20.045], [0.131, 2.369, 19.912]]}, "structure_after_r2SCAN": {"cell_angstrom": [10.5, 10.5, 29.0], "elements": "O O O O O Si Si O O O O O O O Si O O Si O O O Si Si Si Si O O Si O O O Si O Si O O O O O O O Si O O O Si O Si O O Si Si O O Si O Si O O Si Si O O O Si O Si O O Si O Si O O O O Hf Hf O Hf Hf O O O O O O O O Hf O O Hf Hf O Hf O Hf Hf O O O Hf O Hf Hf O Hf O Hf O O O O Hf O Hf Hf O Hf O Hf O Hf O O O O O O O O O O O O O O O Hf Hf Hf O O O Sn O O Sn O O O Sn O O O Sn Sn O Na O Sn Na O O", "tags": "000100001100000111100001011101001111100100100110101111101101001110011110211212212211111222212122211111211222112122121222111211122212112221212112111111111111111111111", "positions_angstrom": [[8.595, 2.858, 5.295], [7.49, 2.323, 7.606], [4.572, 2.184, 7.89], [7.464, 6.693, 13.932], [8.938, 7.068, 8.547], [7.246, 3.088, 6.196], [4.482, 1.883, 6.301], [7.182, 4.684, 6.479], [6.851, 3.918, 12.308], [4.507, 0.299, 9.767], [0.291, 10.341, 7.96], [3.583, 8.041, 5.844], [9.866, 8.601, 6.254], [5.073, 6.066, 6.408], [10.054, 2.414, 5.898], [8.877, 5.776, 10.618], [0.336, 3.593, 10.522], [4.296, 1.891, 9.463], [2.714, 2.166, 9.829], [5.875, 2.416, 5.617], [7.478, 7.368, 6.445], [3.532, 6.531, 6.448], [8.811, 2.454, 8.528], [5.438, 7.222, 11.069], [6.568, 6.095, 6.982], [8.81, 3.937, 9.148], [0.78, 7.735, 11.725], [3.052, 2.662, 13.279], [2.935, 6.519, 7.968], [2.788, 4.667, 10.291], [10.207, 0.818, 5.56], [3.209, 9.513, 6.431], [1.845, 2.778, 12.202], [0.894, 9.259, 11.261], [2.94, 7.778, 13.412], [2.245, 9.546, 10.416], [8.97, 1.166, 9.471], [2.65, 5.409, 5.634], [6.499, 6.269, 8.603], [5.253, 2.921, 10.327], [4.184, 0.282, 6.056], [2.167, 3.931, 6.175], [0.716, 5.704, 9.183], [8.343, 9.506, 8.072], [10.048, 2.59, 7.508], [7.813, 6.606, 9.637], [3.278, 1.093, 13.606], [9.527, 10.202, 8.97], [5.217, 5.576, 11.059], [0.786, 3.398, 5.471], [1.933, 3.294, 10.685], [4.385, 7.375, 13.878], [10.071, 9.538, 10.32], [4.461, 8.109, 10.094], [10.0, 4.838, 9.839], [2.064, 4.099, 7.809], [3.612, 9.424, 9.595], [5.307, 7.703, 12.588], [1.741, 9.798, 5.836], [5.393, 4.018, 11.561], [8.673, 8.107, 7.278], [3.147, 9.31, 8.033], [0.904, 10.256, 12.558], [7.727, 8.166, 16.002], [8.658, 7.44, 14.859], [3.262, 2.797, 5.77], [2.335, 5.307, 8.88], [6.996, 7.534, 10.666], [7.746, 2.229, 15.847], [6.568, 3.259, 16.15], [10.37, 0.961, 14.799], [0.245, 10.005, 6.37], [4.713, 1.918, 23.343], [3.394, 5.594, 19.504], [3.664, 2.886, 17.214], [2.271, 1.917, 23.403], [9.877, -0.073, 19.297], [3.42, 3.667, 22.978], [9.921, 7.166, 21.389], [1.912, 9.116, 17.294], [0.832, 5.416, 21.879], [9.961, 8.922, 23.339], [8.664, 5.229, 19.395], [8.83, 2.594, 18.582], [0.597, 7.556, 17.757], [1.994, 3.789, 18.693], [3.483, 1.959, 19.56], [9.961, 1.921, 23.341], [7.519, 1.919, 23.396], [3.42, 0.166, 22.976], [7.2, 0.169, 21.578], [2.159, 5.433, 16.217], [8.666, 3.668, 22.97], [4.184, 3.758, 19.071], [2.271, 8.915, 23.402], [0.834, 1.918, 21.873], [9.923, 0.175, 21.385], [9.48, 1.447, 16.47], [4.751, 0.36, 19.269], [4.703, 5.485, 17.134], [8.526, 0.098, 17.668], [3.227, 7.679, 18.051], [3.42, 7.165, 22.979], [6.352, 7.242, 17.843], [10.802, 4.695, 15.463], [6.082, 5.419, 21.869], [7.196, 3.669, 21.579], [8.667, 7.168, 22.971], [6.238, 3.472, 17.717], [2.104, 1.718, 17.947], [4.673, 0.169, 21.391], [9.655, 8.333, 14.014], [7.52, 5.419, 23.394], [4.713, 8.921, 23.348], [9.735, 7.012, 19.239], [4.672, 7.173, 21.392], [4.83, 7.002, 19.169], [8.67, 0.169, 22.968], [1.948, 0.168, 21.587], [0.836, 8.916, 21.872], [5.879, 5.206, 19.741], [10.459, 3.779, 19.0], [5.694, 8.949, 19.669], [6.082, 1.918, 21.87], [0.491, 0.151, 17.617], [10.452, 5.147, 17.523], [2.979, -0.188, 18.558], [1.946, 3.669, 21.592], [2.273, 5.416, 23.409], [4.716, 5.419, 23.345], [0.713, 5.666, 19.83], [7.521, 8.919, 23.397], [5.722, 0.02, 17.553], [11.06, 8.943, 19.797], [9.918, 3.675, 21.386], [4.669, 3.673, 21.389], [9.961, 5.418, 23.35], [7.078, 4.775, 15.644], [1.948, 7.163, 21.59], [7.128, 9.163, 17.804], [6.082, 8.92, 21.873], [7.359, 3.682, 19.331], [5.289, 3.0, 15.219], [7.198, 7.17, 21.58], [4.269, 3.504, 12.623], [6.009, 6.58, 15.973], [2.547, 0.448, 16.206], [0.949, 5.616, 13.858], [0.993, 7.528, 13.674], [9.46, 3.695, 14.11], [4.659, 5.8, 14.424], [9.406, 6.147, 15.463], [1.925, 5.951, 18.123], [0.44, 2.761, 16.885], [1.488, 8.818, 15.276], [2.435, 3.382, 14.594], [1.642, 0.161, 14.411], [3.782, 4.318, 15.73], [5.004, 8.152, 15.191], [4.767, 0.652, 15.504], [8.531, 8.656, 19.235], [7.9, 4.767, 13.743], [10.041, 1.904, 12.639], [6.075, 2.026, 19.801], [0.605, 1.756, 19.646]]}, "run_times": ["melt and quench of 2 cells with the learned potential PET-MAD, 64 runs (165 atoms): 2,116 to 9,102 s each on 4 vCPUs (AMD EPYC, Intel Xeon).", "r²SCAN relaxation, 128 runs (165 atoms): 138 to 1,027 s each on 16 vCPUs (AMD EPYC, Intel Xeon).", "HSE06 single point, 4 runs (165 atoms): 750 to 912 s each on 16 vCPUs (Intel Xeon)."]}